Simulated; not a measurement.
{"formula": "C18H20N2NiO4", "space_group": "P-1", "property": "orbital make-up of the electronic states", "method": {"name": "r²SCAN+rVV10, with Löwdin's projections of the states", "program": "our DFT code", "known_error": "In our tests on 61 crystals, our DFT code and VASP agreed within 0.05 eV on a centre and 1 point on a share nine times in ten, but another choice of orbitals often changes a share by 10 to 60% of itself, and typically moves a centre by 0.1 eV, or by 0.3 for an early metal's d and 0.7 for a metal's p."}, "notes": ["Our DFT code projects the states on free atoms' orbitals, made orthogonal by Löwdin's method, and our own script averages over energy, so counts and shares are approximate.", "A shell's centre is the mean energy of the middle 80% of its filled states, over all its element's atoms, and its marks are the means around their 10% and 90% points. Its count includes its share of the bonds, so a formally empty shell has one too.", "What a shell has below the lowest energy that is counted, as in the 2s bands of N, O and F, is left out, so its count can be short.", "Energies are from the valence-band top, and states are counted down to −12 eV. A shell may have gaps between its marks, so its centre is a mean and needn't be a level. Weight in a distant band can pull a mark far out, and the centre too.", "The shares of the highest filled and the lowest empty state are means over any states that are degenerate with them. Those within 0.3 eV can differ, since a flatter band nearby can outweigh that state.", "The rest of the states lies in shells that aren't named, such as most elements' outer s, or in no orbital, as between the atoms. Most metals' empty p shells aren't projected on, so their neighbours' counts and shares take in part of that weight."], "caution": "The crystal's structure or ground state is in some doubt; see the notes after the results.", "values": {"filled_shells": {"N 2p": {"electrons_per_atom": 3.3, "centre_eV": -6.6, "lower_mark_eV": -9.9, "upper_mark_eV": -2.2}, "H 1s": {"electrons_per_atom": 0.6, "centre_eV": -6.1, "lower_mark_eV": -9.7, "upper_mark_eV": -3.9}, "Ni 3d": {"electrons_per_atom": 8.5, "centre_eV": -1.54, "lower_mark_eV": -5.0, "upper_mark_eV": -0.3}, "C 2p": {"electrons_per_atom": 2.8, "centre_eV": -5.57, "lower_mark_eV": -9.3, "upper_mark_eV": -2.0}, "O 2p": {"electrons_per_atom": 4.5, "centre_eV": -5.45, "lower_mark_eV": -9.7, "upper_mark_eV": -2.0}}, "shares_within_0.3_eV_of_the_valence_band_top_percent": {"Ni 3d": 43, "C 2p": 30, "O 2p": 21, "N 2p": 4, "H 1s": 1, "the rest": 1}, "shares_within_0.3_eV_of_the_conduction_band_bottom_percent": {"Ni 3d": 58, "O 2p": 18, "N 2p": 9, "C 2p": 4, "H 1s": 1, "the rest": 11}, "shares_of_the_highest_filled_state_percent": {"Ni 3d": 40, "C 2p": 31, "O 2p": 21, "N 2p": 6, "H 1s": 1, "the rest": 1}, "shares_of_the_lowest_empty_state_percent": {"Ni 3d": 58, "O 2p": 17, "N 2p": 8, "C 2p": 4, "H 1s": 1, "the rest": 11}}, "structure": {"cell": {"a": 6.387, "b": 7.599, "c": 8.478, "alpha": 97.71, "beta": 109.39, "gamma": 95.87}, "sites": [["N", "2i", 0.1147, 0.1035, 0.8513], ["H", "2i", 0.0333, 0.6714, 0.5155], ["H", "2i", 0.0987, 0.5997, 0.2524], ["H", "2i", 0.1442, 0.4117, 0.1273], ["H", "2i", 0.1668, 0.9908, 0.3049], ["H", "2i", 0.2331, 0.4309, 0.3503], ["H", "2i", 0.2441, 0.1693, 0.6074], ["H", "2i", 0.2666, 0.6455, 0.0432], ["H", "2i", 0.3815, 0.3825, 0.7332], ["H", "2i", 0.404, 0.8312, 0.5474], ["H", "2i", 0.4657, 0.7983, 0.2676], ["Ni", "1a", 0, 0, 0], ["C", "2i", 0.0999, 0.4544, 0.2388], ["C", "2i", 0.124, 0.6458, 0.7788], ["C", "2i", 0.1657, 0.6991, 0.6391], ["C", "2i", 0.2978, 0.6869, 0.9348], ["C", "2i", 0.3163, 0.1828, 0.8742], ["C", "2i", 0.3711, 0.2368, 0.727], ["C", "2i", 0.3731, 0.7893, 0.6562], ["C", "2i", 0.4519, 0.1672, 0.1856], ["C", "2i", 0.4886, 0.2209, 0.042], ["O", "2i", 0.0347, 0.9156, 0.3132], ["O", "2i", 0.2616, 0.075, 0.1785]], "relaxed_in": "r²SCAN+rVV10", "starting_structure": "a measured one from the Crystallography Open Database"}, "ground_state": {"method": "r²SCAN+rVV10", "program": "our DFT code", "energy_above_hull_meV_per_atom": 210, "magnetic_order": "none"}, "notes_on_the_results": {"notes": ["The remaining notes are on the crystal's structure and ground state.", "In our tests on crystals of molecules, so narrow a gap in r²SCAN+rVV10 was typically 40 to 50% narrower than HSE06's."]}, "run_times": {"this_property": ["Our DFT code, r²SCAN+rVV10 single point with density of states (45 atoms, 80 k-points, 560-point k-mesh for the density of states): 2.5 min on 16 vCPUs (Intel Xeon)."]}}